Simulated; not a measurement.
{"property": "migration barrier, by several methods", "host": "GaN", "host_structure": "wurtzite", "defect": "interstitial Mo", "charge": 3, "unpaired_electrons": 3, "definition": "The highest point of the lowest path that was found on which the guest can travel without end in at least one direction, counted from the defect's lowest form (a form is a relaxed local minimum), at a fixed charge and spin. As for diffusion in equilibrium, the path needn't pass through that form, though a guest that starts there has to get out of it first. The guest may take a host atom's site while that atom stays beside it (within 3.3 Å for the lowest form, unless the path has a lower one, and about 4.7 Å on the way, or 0.3 Å more in the larger cell). It leaves out the energy to form the defect, and any trapping at others. That path is r²SCAN's, for travel within the (0 0 1) plane. A rough first look in r²SCAN tried the charges +6, +5, +4, +3 and +2. This one was taken as the lowest of those over part of the gap. It needn't be the stable one at a given Fermi level.", "in_every_method": "The structures are r²SCAN's, in fixed supercells on the host's r²SCAN lattice, and the other methods' values are at those. A method shares the doubts of those that it builds on. There is no zero-point, thermal or spin–orbit term, and the two functionals have no added dispersion term. The number of unpaired electrons is held. A charged cell has a uniform background, and no correction, which would nearly cancel in a barrier.", "check_against_measurements": "Only the two functionals were set against measurements of anything like this defect. The search can miss a lower form or path, which no later method would mend, and a measured barrier can include trapping or be along a harder direction.", "methods": [{"method": "r²SCAN", "program": "dft", "how": "Plane-wave PAW DFT, on the host's r²SCAN lattice, with the supercell fixed and all atoms free. Forms were relaxed from many starts and joined by climbing-image elastic bands, in r²SCAN at 420 eV, in 96 sites with one mean-value k-point. The search then went on from its low forms and hops in 300 sites with one mean-value k-point. In all it took 221 relaxations and 193 bands in r²SCAN. r²SCAN's barrier is from single points on the deciding structures, at 520 eV with 2×2×2 k-points. Those runs were made earlier, and aren't among the times below.", "known_error": "It missed 10 loosely measured barriers of interstitials, most in nitrides, by 0.43 eV on average (at worst 1.15 too low).", "doubts": ["Some of these results are doubtful; see the notes after them."], "barrier_eV": 1.81, "notes_on_the_results": {"doubts": ["If the spin changes on the way, to 1 unpaired electrons, the barrier in r²SCAN could be as low as 1.70 eV. The crossing between the spins wasn't calculated.", "If the spin changes on the way, to 1 unpaired electrons, the barrier in HSE06 could be as low as 1.93 eV. The crossing between the spins wasn't calculated. That was in the earlier runs, in which HSE06 also relaxed the structures."]}}, {"method": "HSE06", "program": "dft", "how": "r²SCAN's value, plus the change from r²SCAN to HSE06 in self-consistent single points, in 96 sites at 520 eV with one mean-value k-point.", "known_error": "With its own structures it did about as well as r²SCAN on those.", "barrier_eV": 2.04}, {"method": "RPA+ on r²SCAN's orbitals", "program": "dft", "how": "r²SCAN's value, plus the change from r²SCAN to exact exchange with random-phase correlation and a local short-range correction, evaluated once on r²SCAN's orbitals. That is for the whole cell of 96 sites at 500 eV, without the cores' correlation, at the one k-point (½, ½, 0).", "known_error": "It wasn't checked on this sort of defect, and was no nearer than r²SCAN to other guests' measured barriers. Another k-point moved its change by up to 0.24 eV in a test with a small gap, and by 0.03 or less in four others.", "doubts": ["Some of these results are doubtful; see the notes after them."], "barrier_eV": 2.08, "each_run_with_its_scf": ["42.2 minutes on 32 vCPUs, with 35 GiB", "50.8 minutes on 32 vCPUs, with 35 GiB"], "notes_on_the_results": {"doubts": ["r²SCAN's gap at that k-point is only 0.48 eV in one structure, and the RPA is unsure at small gaps."]}}, {"method": "RPA+ on HSE06's orbitals", "program": "dft", "how": "HSE06's value, plus the change from HSE06 to exact exchange with random-phase correlation and a local short-range correction, evaluated once on HSE06's orbitals. That is for the whole cell of 96 sites at 500 eV, without the cores' correlation, at the one k-point (½, ½, 0).", "known_error": "It wasn't checked on this sort of defect, and was no nearer than r²SCAN to other guests' measured barriers. Other k-points moved its change by up to 0.05 eV in five hops in Si and Ge.", "barrier_eV": 2.14, "each_run_with_its_scf": ["55.1 minutes on 60 vCPUs, with 47 GiB", "76.0 minutes on 60 vCPUs, with 47 GiB"]}, {"method": "CCSD(T) embedded in RPA+", "program": "dft", "how": "The value in RPA+ on HSE06's orbitals, plus the change when coupled cluster with singles, doubles and perturbative triples replaces it for a region around the defect, in the same cell and at the same k-point. It keeps about 8 to 11 virtual natural orbitals for each occupied one, with an MP2 correction for more. The rest of the crystal stays in RPA+.", "known_error": "It wasn't checked on this sort of defect, and was no nearer than r²SCAN to other guests' measured barriers. A larger region or more virtual orbitals moved it by up to 0.03 eV in five simple closed-shell hops.", "why_null": "It wasn't run, since a region of whole shells, with all the nearest neighbours of the atoms that change, would have over about 33 occupied orbitals, the limit that was set for these machines' memory.", "barrier_eV": null}], "structures": {"about": "r²SCAN's places in the smaller cell, in Å, of the atoms near the change, at the minimum and then at the saddle, where like atoms are paired by nearness. The saddle needn't lie beside the minimum, so the arrows needn't show a single hop, and an atom's periodic image may be nearer to the guest than the place that is shown.", "unit_cell_ang": [[3.183, 0.0, 0.0], [-1.591, 2.757, 0.0], [0.0, 0.0, 5.183]], "supercell_ang": [[0.0, 0.0, -10.367], [9.549, -5.513, 0.0], [-9.549, -5.513, 0.0]], "atoms": ["Mo 0.00 0.00 0.00 → 1.18 0.60 -0.67", "Ga 1.57 0.91 -1.68 → 1.46 2.66 -2.20", "N 3.15 1.82 -1.57 → 2.98 1.76 -1.45", "N 1.40 4.44 -1.46 → 1.40 4.44 -1.44", "N 1.36 -1.05 -1.45 → 1.40 -1.16 -1.49", "N 1.34 0.78 1.33 → 1.40 0.80 1.27", "N -0.23 1.70 -1.45 → -0.21 1.81 -1.50", "N -0.17 -1.90 1.10 → -0.20 -1.97 1.13", "N -1.73 0.81 1.10 → -1.79 0.81 1.15", "N 1.42 0.82 -3.88 → 1.40 0.79 -4.06", "Ga 3.15 1.82 -3.56 → 3.12 1.66 -3.62", "Ga 1.41 4.48 -3.42 → 1.39 4.62 -3.62", "Ga -0.25 -2.23 -0.95 → -0.24 -2.02 -0.81", "Ga -2.05 0.90 -0.95 → -1.84 0.77 -0.79", "N -1.75 -1.01 -1.42 → -1.77 -1.04 -1.47", "Ga -0.28 1.77 -3.49 → -0.30 1.69 -3.64", "Ga 3.01 3.59 -0.82 → 3.17 3.66 -0.65", "Ga -0.19 3.56 -0.80 → -0.34 3.70 -0.68", "N 3.00 3.62 -4.10 → 2.99 3.57 -4.06", "N -0.20 3.59 -4.03 → -0.21 3.59 -4.08", "Ga -0.19 1.85 1.95 → -0.25 1.73 1.84", "Ga 1.51 -1.09 1.95 → 1.39 -1.12 1.83", "Ga 1.39 -1.13 -3.49 → 1.40 -1.07 -3.46", "Ga -1.86 -1.07 1.84 → -1.79 -1.05 1.78", "Ga 4.61 0.81 -0.82 → 4.61 0.79 -0.81", "Ga 2.99 -1.95 -0.80 → 3.03 -2.00 -0.81"]}, "run_times": ["r²SCAN single point, in the DFT code, 2 runs (97 atoms): 20 to 22 s each on 16 vCPUs (AMD EPYC).", "HSE06 single point, in the DFT code, 2 runs (97 atoms): 116 to 155 s each on 16 vCPUs (AMD EPYC).", "RPA+ single point on r²SCAN's orbitals, in the DFT code, 2 runs (97 atoms): 2,537 to 3,050 s each on 32 vCPUs (AMD EPYC).", "RPA+ single point on HSE06's orbitals, in the DFT code, 2 runs (97 atoms): 3,308 to 4,559 s each on 60 vCPUs (Intel Xeon)."]}